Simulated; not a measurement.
{"formula": "Au3P11", "space_group": "Cm", "property": "Mössbauer parameters", "of": {"nucleus": "197Au"}, "method": {"name": "r²SCAN", "program": "dft", "known_error": "Those of linear gold(I) were 11 to 38% too small, and those of square-planar gold(III) up to 1.9 mm/s off, most of all where the measured one is near zero."}, "notes": ["Spin–orbit coupling is left out, which can move the gradients at and beside Au. In our tests it moved some heavy elements' by next to nothing, and Bi's in Bi₂Se₃ by over half.", "The line was fitted to shifts from −1.47 to +2.45 mm/s, so one outside that range may be further off."], "caution": "The crystal's structure or ground state is in some doubt; see the notes after the results.", "values": {"sites": {"Au1": {"isomer_shift_mm_per_s": null, "quadrupole_splitting_mm_per_s": -0.47, "Vzz_1e21_V_per_m2": -4.14, "asymmetry": 0.68, "Vzz_axis": "towards a neighbouring P"}, "Au2": {"isomer_shift_mm_per_s": null, "quadrupole_splitting_mm_per_s": -5.29, "Vzz_1e21_V_per_m2": -48.9, "asymmetry": 0.33, "Vzz_axis": "towards a neighbouring P"}, "Au3": {"isomer_shift_mm_per_s": null, "quadrupole_splitting_mm_per_s": -1.96, "Vzz_1e21_V_per_m2": -18.5, "asymmetry": 0.06, "Vzz_axis": "towards a neighbouring P"}}}, "structure": {"cell": {"a": 12.907, "b": 7.536, "c": 6.506, "beta": 118.89}, "sites": [["Au", "2a", 0, 0, 0], ["Au", "2a", 0.3034, 0, 0.8752], ["Au", "2a", 0.6005, 0, 0.7998], ["P", "2a", 0.0996, 0, 0.7559], ["P", "2a", 0.5121, 0, 0.0583], ["P", "2a", 0.7823, 0, 0.7498], ["P", "4b", 0.0161, 0.2347, 0.5353], ["P", "4b", 0.0747, 0.2513, 0.2644], ["P", "4b", 0.2642, 0.2688, 0.5254], ["P", "4b", 0.3336, 0.3492, 0.292]], "relaxed_in": "r²SCAN", "starting_structure": "a calculated one from the Open Quantum Materials Database"}, "ground_state": {"method": "r²SCAN", "program": "dft", "energy_above_hull_meV_per_atom": 20, "magnetic_order": "none"}, "notes_on_the_results": {"notes": ["The parameters are for atoms at rest. Velocities are for the γ ray of 77.3 keV. The splitting has the sign of eQVzz, for the ground level's tabulated quadrupole moment Q of +547 mb (Stone, IAEA, INDC(NDS)-0833, 2021). A site's number counts its element's sites in the structure's order.", "At Au1 the isomer shift comes out as +0.83 mm/s.", "At Au2 the isomer shift comes out as +2.64 mm/s.", "At Au3 the isomer shift comes out as +0.57 mm/s.", "By Löwdin's projections in the DFT code, Au1's d orbitals hold 9.64 electrons, and dxy + dx²−y² − (dxz + dyz)/2 − dz² is 0.00, with z along the axis of Vzz; Au2's d orbitals hold 9.67 electrons, and dxy + dx²−y² − (dxz + dyz)/2 − dz² is +0.18, with z along the axis of Vzz; Au3's d orbitals hold 9.65 electrons, and dxy + dx²−y² − (dxz + dyz)/2 − dz² is +0.07, with z along the axis of Vzz. These counts move charge from anions to cations, so they compare only between sites with like neighbours, and to about 0.03 electron. A positive imbalance makes Vzz more positive, but uneven p orbitals, which aren't counted, often outweigh it.", "The isomer shift is against a source in Pt, from the density at the nucleus by a straight line that is fitted to the measured shifts of 12 sites. It misses those by nearly a fifth of their range, so the shift isn't given as a value.", "The remaining notes are on the crystal's structure and ground state.", "The crystal's relaxation moved far from the starting structure.", "At its size, the gap in r²SCAN is typically 20 to 40% too narrow, by our tests, and can be under half the real one."]}, "run_times": {"this_property": ["r²SCAN single point with electric field gradients (14 atoms, 150 k-points): 65 s on 4 vCPUs (Intel Xeon).", "r²SCAN single point (14 atoms, 150 k-points): 13 s on 16 vCPUs (AMD EPYC).", "Together these used 7.8 vCPU-minutes."]}}